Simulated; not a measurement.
{"formula": "LaGaOS2", "space_group": "Pbcm", "property": "point defect", "of": {"defect": "Mg on La's site"}, "method": {"name": "HSE06 supercell at one k-point, with the atoms held where r²SCAN left them after a search in PBEsol, and corrected for its size", "program": "VASP 6.6.1, with our DFT code for the band gap and the permittivities, and pydefect 0.10.1 for the correction"}, "notes": ["Charges from +1 to −1 were calculated, in a supercell of 80 atoms whose images lie 11.6 Å apart. There, at one mean-value k-point, away from Γ, VASP relaxed ten defect structures with PBEsol, and then, with r²SCAN, the best at each charge that the defect held. A relaxation stops, often at its first step in the second functional, once it is predicted to gain under 4 meV more in the first or 8 meV in the second, and that gain is counted. One that runs out of steps may have up to 50 meV left. The size correction (after Kumagai and Oba) uses a static permittivity of 16 to 33 by axis.", "This Mg has no valence electron left to give once the defect's charge is −1, so at +1 the further holes are on the host's atoms. Only the nearest neighbours are listed, so longer bonds may be left out.", "The remaining notes are on the crystal's structure and ground state.", "A real form can lie above another if it is made at high pressure or temperature. DFT can also misrank two forms, as r²SCAN puts rutile above anatase, and hcp Co above bcc.", "The gap in r²SCAN is typically 20 to 30% too narrow, by our tests."], "caution": "Some of these results are doubtful; see the notes after them.", "structure": {"cell": {"a": 5.791, "b": 11.51, "c": 5.574}, "sites": [["La", "4d", 0.1501, 0.1075, 0.25], ["Ga", "4d", 0.4815, 0.8351, 0.25], ["O", "4c", 0.3758, 0.25, 0], ["S", "4d", 0.0999, 0.8452, 0.25], ["S", "4d", 0.3427, 0.5096, 0.25]], "relaxed_in": "r²SCAN", "starting_structure": "a calculated one from the Materials Project"}, "values": {"host_band_gap_eV": 3.04, "stable_charges": [1, -1], "transition_levels": [{"charges": "+1/-1", "above_valence_band_eV": 0.89, "below_conduction_band_eV": 2.15}]}, "ground_state": {"method": "r²SCAN", "program": "our DFT code", "energy_above_hull_meV_per_atom": 13, "magnetic_order": "none"}, "notes_on_the_results": {"notes": ["VASP then ran HSE06 on four of the defect's structures and on the perfect cell, with the atoms held. Those are the states that were stable in r²SCAN or might become so, and the hybrid hasn't tested any other charge. The valence-band top is the perfect cell's highest level, moved by r²SCAN's step from its k-point to the true top, and the gap of 3.0 eV is HSE06's by our DFT code.", "As the Fermi level rises through the gap, the defect's charge goes from +1 to −1. (+1/−1) lies 0.89 eV above the valence-band top and 2.15 eV below the conduction-band bottom. It takes more than one electron at once (negative U), and there the charge 0 lies 0.40 eV higher.", "Counting from the valence-band top, the study from r²SCAN's energies, in the same gap, has (+1/−1) at 0.81 eV.", "At a charge of −1, it has 2 O at 2.10 Å and 3 S at 2.49 to 2.99 Å, where La had 2 O at 2.52 Å and 8 S at 3.03 to 3.29 Å (of which 5 S are now 3.33 to 3.87 Å away), and lies 0.7 Å off the site. At a charge of +1, it has 2 O at 2.07 to 2.11 Å and 3 S at 2.62 to 3.19 Å, where La had 2 O at 2.52 Å and 8 S at 3.03 to 3.29 Å (of which 5 S are now 3.32 to 3.78 Å away), and lies 0.6 Å off the site, and two S have formed a bond of 2.10 Å.", "Much of the conduction-band bottom lies on La, whose 4f levels r²SCAN misplaces, so the defect's levels are less sure than usual.", "HSE06 often makes so wide a gap too narrow, by a few tenths of an eV or, in the widest, by over 2 eV, so levels may lie further from one edge or both than is given, and one just inside the true gap may be missed.", "The remaining notes are on the crystal's structure and ground state.", "The crystal lies 13 meV per atom above another structure of this formula, one built by analogy with a form of LaGaOSe₂, in space group Pca2_1."], "on_the_method": {"known_error": "Only two deep acceptors' levels were checked, which were 0.06 and 0.13 eV deeper than measured."}}, "run_times": {"this_property": ["Our DFT code, r²SCAN single point (20 atoms, 24 k-points): 19 s on 4 vCPUs (Intel Xeon).", "Our DFT code, HSE06 single point with band energies (20 atoms, 24 k-points, bands at 3 k-points): 2.1 min on 16 vCPUs (AMD EPYC).", "Our DFT code, r²SCAN single point with band energies (20 atoms, 64 k-points, bands at 4 k-points): 35 s on 4 vCPUs (Intel Xeon).", "Our DFT code, r²SCAN DFPT Γ-point phonons, permittivity and Born charges with their ground state (20 atoms, 48 k-points, further k-points of its own for the field's response): 75 s on 16 vCPUs (AMD EPYC).", "pydefect, finite-size charge corrections, 23 runs: 2 to 4 s each on 4 vCPUs, summing to 61 s.", "Its runs, timed or not, include those on the perfect crystal, and the semilocal search for the defect's structures."]}}